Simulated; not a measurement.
{"formula": "Ag3AuSe2", "space_group": "I4_132", "property": "self-trapping of a carrier as a small polaron", "of": {"carrier": "electron"}, "method": {"name": "r²SCAN supercell at one k-point, searched from several distortions in PBEsol, with the carrier's self-interaction avoided by taking its energy from an orbital of the distorted, neutral cell and its forces from a run with a twentieth of it", "program": "VASP 6.6.1, with our DFT code for the permittivities", "known_error": "In 34 cases in oxides and halides, of which only three were free holes, it agreed with measurement on whether a carrier traps itself."}, "notes": ["A starting distortion around a single atom was calculated for Ag, and for no other element.", "The values leave out spin–orbit coupling.", "The remaining notes are on the crystal's structure and ground state.", "r²SCAN puts Cu's and Ag's filled d levels too high, so such a compound's gap is typically 0.6 to 1.1 eV too narrow, and can close."], "caution": "The crystal's structure or ground state is in some doubt; see the notes after the results.", "values": {"trapping_energy_eV": 0.0}, "structure": {"cell": {"a": 10.036}, "sites": [["Ag", "24f", 0.3708, 0, 0.25], ["Au", "8a", 0.125, 0.125, 0.125], ["Se", "16e", 0.2675, 0.2675, 0.2675]], "relaxed_in": "r²SCAN", "starting_structure": "a measured one from the Crystallography Open Database"}, "ground_state": {"method": "r²SCAN", "program": "our DFT code", "energy_above_hull_meV_per_atom": 0, "magnetic_order": "none"}, "notes_on_the_results": {"notes": ["The supercell has 48 atoms, and its images lie 10.0 Å apart. In that cell, at one mean-value k-point, away from Γ, VASP relaxed two starting distortions with PBEsol, in which none bound the electron, and then the likeliest of them with r²SCAN. In r²SCAN, at that k-point, the undistorted cell's lowest empty orbital is 51% on Ag, 38% on Se and 11% on Au, counting only what lies within spheres about the atoms, which would miss much of it if it is s-like.", "No self-trapped electron was found. From the likeliest starting structure it spread too far to count as localised in both functionals, even when the forces that it exerts on the atoms were artificially increased. So the trapping energy is given as 0. A large polaron, wider than the cell, isn't ruled out.", "The remaining notes are on the crystal's structure and ground state.", "The ground state's band edges weren't searched for again with spin–orbit coupling, so its gap with that may be too wide."]}, "run_times": {"this_property": ["Our DFT code, r²SCAN DFPT permittivity and Born charges with their ground state (24 atoms, 3×3×3 k-mesh): 12 min on 16 vCPUs (AMD EPYC).", "Our DFT code, r²SCAN DFPT Γ-point phonons with their ground state (24 atoms, 3×3×3 k-mesh): 35 min on 16 vCPUs (AMD EPYC)."]}}